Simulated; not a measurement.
{"formula": "CuTe2I", "space_group": "P2_1/c", "property": "band gap under pressure", "method": {"name": "r²SCAN+rVV10, from cells of slightly less and more volume with the shape and atoms relaxed, at 0 K", "program": "dft", "known_error": "In our tests of r²SCAN on nine mostly stiff crystals without moments, the gap's dE/d ln V was on average 1.0 eV from the measured one and its dE/dP 7 meV per GPa, though a soft crystal's error per GPa can be many times that."}, "notes": ["Its molecules, chains or layers are only weakly bound to one another, so the modulus, and any slope per GPa, is rough.", "The slopes leave out spin–orbit coupling, which can change them.", "The remaining notes are on the crystal's structure and ground state.", "r²SCAN+rVV10 puts Cu's and Ag's filled d levels too high, so such a compound's gap is typically 0.6 to 1.1 eV too narrow, and can close."], "caution": "Some of these results are doubtful; see the notes after them.", "values": {"gap_slope_with_pressure_meV_per_GPa": -31.1, "gap_slope_with_log_volume_eV": 0.56, "least_direct_gap_slope_with_log_volume_eV": 0.01, "hydrostatic_bulk_modulus_GPa": 17.9}, "structure": {"cell": {"a": 8.658, "b": 5.013, "c": 12.852, "beta": 115.95}, "sites": [["Cu", "4e", 0.1909, 0.1422, 0.2507], ["Te", "4e", 0.2819, 0.0076, 0.646], ["Te", "4e", 0.42, 0.7063, 0.854], ["I", "4e", 0.0936, 0.1054, 0.8896]], "relaxed_in": "r²SCAN+rVV10", "starting_structure": "a measured one from the Crystallography Open Database"}, "ground_state": {"method": "r²SCAN+rVV10", "program": "dft", "energy_above_hull_meV_per_atom": 0, "band_gap_eV": 0.88, "band_gap_with_spin_orbit_eV": 0.83, "magnetic_order": "none"}, "notes_on_the_results": {"notes": ["With 2% less and more volume (steps of 0.02 in ln V), and the shape and atoms relaxed, the pressure changes by +0.38 and −0.34 GPa, which is a bulk modulus of 17.9 GPa. Each 1% of volume changes a by −0.03%, b by 0.67% and c by 0.30%, and the angles too.", "The r²SCAN+rVV10 gap changes by −9 meV when squeezed and by +13 meV when stretched, so dE/d ln V is 0.56 eV and dE/dP is −31.1 meV per GPa.", "The least direct gap changes by +1 meV when squeezed and by +2 meV when stretched, so its dE/d ln V is 0.01 eV and its dE/dP is −0.5 meV per GPa. The two sides differ, so that slope is rough.", "A slope of under 1 eV in the volume is within the method's error, so even its sign is unsure.", "The remaining notes are on the crystal's structure and ground state.", "Learned potentials relaxed some other structures of this formula and put them higher, and DFT didn't calculate them, so one may still be lower."]}, "run_times": {"this_property": ["r²SCAN+rVV10 relaxation in a fixed cell, 9 runs (16 atoms, 80 k-points): from 15 s (1 step) to 54 s (6 steps) on 16 vCPUs (AMD EPYC), summing to 5.3 min.", "r²SCAN+rVV10 single point with band energies, 3 runs (16 atoms, 48 k-points, bands at 35 k-points): 16 to 17 s each on 16 vCPUs (AMD EPYC), summing to 49 s.", "Together these used 98 vCPU-minutes."]}}